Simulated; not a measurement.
{"formula": "C10H12ClCuNO4", "space_group": "P-1", "property": "effective masses", "method": {"name": "r²SCAN+rVV10 without spin–orbit coupling or phonons, as the bare bands' conductivity masses, averaged over each edge's carriers at 300 K", "program": "The DFT code and BoltzTraP2 26.3.1"}, "notes": ["A carrier's mass is the harmonic mean over directions.", "The distance to the next band is the least at one k-point, among the states within 0.1 eV of the edge.", "The moments are held in their order, which a real crystal may have lost at 300 K. Another order, even of nearly the same energy, can halve or double a heavy mass.", "Values are capped at 50 mₑ. A heavier mass is only rough, and the interpolation's noise can make it far too light.", "Coordinates of k are in the reciprocal axes of the conventional cell.", "The remaining notes are on the crystal's structure and ground state.", "r²SCAN binds monovalent Cu in oxides too weakly against divalent Cu and the metal, by about 0.1 eV for each Cu atom in our test against measurement. So it makes Cu₂O unstable against CuO and Cu, though the real one is stable.", "Without a U, the gap in r²SCAN+rVV10 of a compound with moments on an open d shell can be several times too narrow.", "r²SCAN+rVV10 can choose the wrong magnetic order, or give one to a crystal that really has none."], "caution": "Some of these results are doubtful; see the notes after them.", "structure": {"cell": {"a": 7.578, "b": 7.708, "c": 10.888, "alpha": 98.07, "beta": 115.37, "gamma": 98.76}, "sites": [["N", "2i", 0.1002, 0.1277, 0.2363], ["H", "2i", -0.0173, 0.2944, 0.9486], ["H", "2i", 0.2776, 0.522, 0.5673], ["H", "2i", 0.2572, 0.867, 0.8367], ["H", "2i", 0.3179, 0.8331, 1.0082], ["H", "2i", 0.1765, 0.4889, 0.3836], ["H", "2i", 0.3243, 0.2599, -0.0065], ["H", "2i", 0.4136, 0.6387, 0.4915], ["H", "2i", 0.3647, 0.0594, 0.3517], ["H", "2i", 0.3357, 0.7361, 0.2453], ["H", "2i", 0.476, 0.8546, 0.7938], ["H", "2i", 0.5589, 0.45, 0.7238], ["H", "2i", 0.4222, 0.6356, 0.1291], ["Cu", "2i", 0.0169, 0.0356, 0.3941], ["C", "2i", -0.0042, 0.1933, 0.1261], ["C", "2i", 0.0721, 0.2426, 0.0369], ["C", "2i", 0.2096, 0.7905, 0.898], ["C", "2i", 0.1642, 0.74, 0.4848], ["C", "2i", 0.2653, 0.5873, 0.483], ["C", "2i", 0.3459, 0.2025, 0.6717], ["C", "2i", 0.2631, 0.224, 0.0626], ["C", "2i", 0.2851, 0.1118, 0.2611], ["C", "2i", 0.3724, 0.1588, 0.1781], ["C", "2i", 0.5493, 0.3282, 0.7629], ["O", "2i", 0.1142, 0.7717, 0.5812], ["O", "2i", 0.137, 0.8274, 0.3907], ["O", "2i", 0.2533, 0.1263, 0.7301], ["O", "2i", 0.2827, 0.1817, 0.5416], ["Cl", "2i", 0.2114, 0.558, 0.8432]], "relaxed_in": "r²SCAN+rVV10", "starting_structure": "a measured one from the Crystallography Open Database"}, "values": {"electron_mass_mₑ": "over 50", "electron_masses_by_direction_mₑ": {"at 15° from a": 26, "at 20° from the normal to the ac plane": "over 50", "normal to the ab plane": "over 50"}, "electron_density_of_states_mass_mₑ": 14, "effective_density_of_conduction_states_at_300_K_per_cm3": 1.3e+21, "conduction_bottom_at": "zone-boundary point k = (0.5, −0.5, 0)", "distance_to_the_next_conduction_band_of_its_spin_eV": 1.3, "hole_mass_mₑ": "over 50", "hole_masses_by_direction_mₑ": {"at 19° from a": "over 50", "at 7° from [1−11]": "over 50", "at 10° from [111]": "over 50"}, "hole_density_of_states_mass_mₑ": 21, "effective_density_of_valence_states_at_300_K_per_cm3": 2.3e+21, "valence_top_at": "zone-boundary point k = (0, 0, 0.5)", "distance_to_the_next_valence_band_of_its_spin_eV": 0.29}, "ground_state": {"method": "r²SCAN+rVV10", "program": "dft", "energy_above_hull_meV_per_atom": 219, "magnetic_order": "antiferromagnetic"}, "notes_on_the_results": {"notes": ["Electrons, whose edge lies at the zone-boundary point k = (0.5, −0.5, 0): 25.7 mₑ at 15° from a, 73 at 20° from the normal to the ac plane and 1800 normal to the ab plane, with a harmonic mean of 56. Their density-of-states mass, with all bands and valleys, is 14.2 mₑ. At the edge's own wavevector, the next band of its spin lies 1.37 eV higher. Among the states within 0.1 eV of the edge, that vertical distance falls to about 1.30 eV.", "Holes, whose edge lies at the zone-boundary point k = (0, 0, 0.5): 250 mₑ at 19° from a, 460 at 7° from [1−11] and 1200 at 10° from [111], with a harmonic mean of 420. Their density-of-states mass, with all bands and valleys, is 20.6 mₑ. At the edge's own wavevector, the next band of its spin lies 0.31 eV lower. Among the states within 0.1 eV of the edge, that vertical distance falls to about 0.29 eV.", "HSE06 puts the valence top at Γ, so the holes' masses may differ from these.", "The gap of these bands, 1.57 eV, is well under HSE06's, 4.15, but HSE06 can overstate the gaps of such compounds, so either may be the nearer.", "The remaining notes are on the crystal's structure and ground state.", "The crystal's relaxation moved far from the starting structure.", "Its volume ends 10% smaller than in the measured structure from which it began. The calculation leaves out thermal and zero-point expansion."], "on_the_method": {"known_error": "We have no test on magnets or on crystals of molecules or on bands as narrow as its electrons' and holes', whose masses depend strongly on the functional, and whose real carriers often hop as small polarons."}}, "run_times": {"this_property": ["r²SCAN+rVV10 single point with band energies, 4 runs (58 atoms, 75 k-points, spin-polarised): from 1.8 min (bands at 40 k-points) to 6.6 min (bands at 320 k-points) on 16 vCPUs (Intel Xeon), summing to 15 min.", "BoltzTraP2, band interpolation and Boltzmann transport (58 atoms, 6 bands, 61 irreducible k-points): 2 s on 4 vCPUs (AMD EPYC).", "Together these used 4.0 vCPU-hours."]}}